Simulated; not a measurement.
{"formula": "Cs3AlGe2O7", "space_group": "C2/c", "property": "spin–orbit splittings at the band edges", "method": {"name": "r²SCAN with spin–orbit coupling", "program": "dft", "known_error": "In our tests on 11 semiconductors with no atom heavier than tellurium, r²SCAN's split-off energies were typically 5% under the measured ones (in Carrier and Wei, arXiv:cond-mat/0403409), while its gaps are usually too narrow, and its spin splittings have had only one test against measurement (Sakano et al., arXiv:1205.3005)."}, "notes": ["The bands, and so the gap, were made self-consistent with spin–orbit coupling, with no atom moved.", "The crystal has an inversion, which with time reversal keeps every level twofold, so no band's spins are split.", "Coordinates of k are in the reciprocal axes of the conventional cell.", "The remaining notes are on the crystal's structure and ground state.", "The gap in r²SCAN is typically 20 to 30% too narrow, by our tests."], "structure": {"cell": {"a": 9.684, "b": 17.272, "c": 7.657, "beta": 126.72}, "sites": [["Cs", "4e", 0, 0.0125, 0.25], ["Cs", "8f", 0.2112, 0.1956, 0.7307], ["Al", "4e", 0, 0.4415, 0.25], ["Ge", "8f", 0.1618, 0.4009, 0.7388], ["O", "4e", 0, 0.6444, 0.25], ["O", "8f", 0.1005, 0.3788, 0.476], ["O", "8f", 0.1403, 0.1361, 0.0607], ["O", "8f", 0.158, 0.4979, 0.2661]], "relaxed_in": "r²SCAN", "starting_structure": "a measured one from the Crystallography Open Database"}, "values": {"r²SCAN_gap_without_the_coupling_eV": 4.29, "r²SCAN_gap_with_the_coupling_eV": 4.29, "valence_top_at": "zone-boundary point k = (0.5, 0.5, −0.5)", "conduction_bottom_at": "Γ", "valence_spin_splitting_meV": 0, "valence_spin_splitting_coefficient_α_eV_Å": 0, "conduction_spin_splitting_meV": 0, "conduction_spin_splitting_coefficient_α_eV_Å": 0}, "ground_state": {"method": "r²SCAN", "program": "dft", "energy_above_hull_meV_per_atom": 0, "magnetic_order": "none"}, "notes_on_the_results": {"notes": ["Without the coupling, neither edge is a threefold level that lies clear of the other bands, so no split-off energy is given."]}, "run_times": {"this_property": ["r²SCAN+SOC single point with band energies (26 atoms, 3×3×3 k-mesh, with a search for the band edges over many further k-points): 31 s on 16 vCPUs (AMD EPYC)."]}}